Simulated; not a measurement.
{"formula": "SrSnB2S6", "space_group": "R-3", "property": "elastic stiffness", "method": {"name": "r²SCAN, from the stresses under strains of about 1% with the atoms relaxed, at 0 K", "program": "dft", "known_error": "In our tests of r²SCAN on semiconductors and insulators without moments, the bulk modulus was typically 6% from the measured one (167 crystals), and the shear modulus 4%, mostly too high (57)."}, "notes": ["The constants are the independent ones, in Voigt's notation, with x along a and y in the plane of a and b.", "The first three moduli are a polycrystal's, as Hill's means of Reuss's and Voigt's bounds, and they give the sound speeds and the Debye temperature. The hydrostatic bulk modulus is a single crystal's, in the limit of zero pressure. The minimum conductivity is Cahill's estimate of what vibrations alone would carry in the same solid fully disordered, at high temperature, and isn't the crystal's.", "An elastically stable crystal can still have unstable vibrations.", "The values leave out spin–orbit coupling.", "The remaining notes are on the crystal's structure and ground state.", "The gap in r²SCAN is typically 20 to 30% too narrow, by our tests."], "values": {"bulk_modulus_GPa": 51.3, "shear_modulus_GPa": 21.3, "young_modulus_GPa": 56.1, "poisson_ratio": 0.32, "elastically_stable": true, "elastic_constants_GPa": {"C11": 102, "C12": 37.8, "C13": 36.5, "C33": 56.7, "C44": 18.2, "C14": 4.8, "C15": -8.0}, "density_g_per_cm3": 3.08, "hydrostatic_bulk_modulus_GPa": 49.0, "bulk_modulus_bounds_GPa": [49.0, 53.6], "shear_modulus_bounds_GPa": [18.9, 23.7], "universal_anisotropy_index": 1.4, "bulk_over_shear_modulus": 2.41, "young_moduli_along_x_y_z_GPa": [68.7, 68.7, 37.6], "linear_compressibilities_along_x_y_z_per_TPa": [3.84, 3.84, 12.7], "longitudinal_sound_speed_km_per_s": 5.08, "transverse_sound_speed_km_per_s": 2.63, "mean_sound_speed_km_per_s": 2.94, "debye_temperature_K": 310, "minimum_lattice_thermal_conductivity_W_per_m_K": 0.72}, "structure": {"cell": {"a": 6.119, "c": 20.93}, "sites": [["Sr", "3a", 0, 0, 0], ["Sn", "3b", 0, 0, 0.5], ["B", "6c", 0, 0, 0.2339], ["S", "18f", 0.019, 0.3045, 0.2393]], "relaxed_in": "r²SCAN", "starting_structure": "a calculated one from the Open Quantum Materials Database"}, "ground_state": {"method": "r²SCAN", "program": "dft", "energy_above_hull_meV_per_atom": 85, "magnetic_order": "none"}, "run_times": {"this_property": ["r²SCAN relaxation in a fixed cell for the elastic constants, 5 runs (10 atoms, 98 k-points): from 6 s (3 steps) to 16 s (5 steps) on 16 vCPUs, summing to 47 s."]}}